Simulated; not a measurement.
{"formula": "TaMoCo4", "space_group": "F-43m", "property": "magnetic ground state among collinear orders", "method": {"name": "r²SCAN", "program": "dft", "known_error": "On metals of V to Ni other than oxides and halides in our tests, it told rightly whether a magnet has a net moment or is an antiferromagnet in 82 of 96, made strong magnets' net moments 14% too large on average, and gave moments to 13 of 22 that have no magnetic order. Its competing phases and elements may have used any of our builds. Put on one zero, their energies agreed within 0.13 meV per atom in nine of ten, but about one magnetic run in fifty ended in another state."}, "notes": ["The moments are spins alone, and a site's is that within a sphere whose radius is about 0.4 of its atom's shortest bond.", "The values with spin–orbit coupling rest on a further run, with no atom moved and the spins started along c. All the others leave it out.", "The polarisation is averaged over about 0.1 eV.", "Moments that are too large can reverse the polarisation's sign, as they do in iron.", "r²SCAN puts the magnetic metals Cr, Fe and Co too low in energy beside many of their compounds, so one that has been made can seem unstable, most of all where that element is among its competing phases.", "In our tests r²SCAN made most magnetic metals' net moments too large, a few by over half. A weak moment can be several times too large, and even a large one may not be real."], "caution": "Some of these results are doubtful; see the notes after them.", "structure": {"cell": {"a": 6.717}, "sites": [["Ta", "4a", 0, 0, 0], ["Mo", "4c", 0.25, 0.25, 0.25], ["Co", "16e", 0.6252, 0.6252, 0.6252]], "relaxed_in": "r²SCAN", "starting_structure": "a calculated one from the Alexandria database"}, "values": {"magnetic_order": "ferromagnetic", "kind_of_order_is_decided_in_this_method": true, "net_moment_μB_per_formula_unit": 7.6, "magnetisation_T": 1.17, "site_moments_μB": {"Mo": 0.83, "Co": 1.79}, "spin_polarisation_at_fermi_level_percent": 9, "with_spin_orbit": {"sizes_of_spin_moments_μB": {"Mo": 0.82, "Co": 1.79}, "net_spin_moment_μB_per_formula_unit": 7.56}, "without_it_on_the_same_k_points": {"sizes_of_spin_moments_μB": {"Mo": 0.82, "Co": 1.79}, "net_spin_moment_μB_per_formula_unit": 7.57}, "list_of_orders": [{"order": "parallel spins", "energy_meV_per_magnetic_atom": 0}, {"order": "spins opposed in 1/4 of the Co–Co pairs at 2.37 Å and half at 4.11 Å (0.6 μB on Mo)", "energy_meV_per_magnetic_atom": 140}, {"order": "spins opposed in 1/3 of the Co–Co pairs at 2.37 Å and 2/3 at 4.11 Å (0.4 μB on Mo)", "energy_meV_per_magnetic_atom": 142}, {"order": "spins opposed in 2/3 of the Co–Co pairs at 2.37 Å and 2/3 at 4.11 Å (no moment on Mo and 1.4 μB on Co)", "energy_meV_per_magnetic_atom": 151}]}, "ground_state": {"method": "r²SCAN", "program": "dft", "energy_above_hull_meV_per_atom": 47}, "notes_on_the_results": {"notes": ["By their coarse meshes of k-points, the list's energies can be several meV off.", "This is the lowest state found from 11 collinear starts. The list's distances and energies, per Co, are from rougher runs with fewer k-points, on the structure relaxed from parallel spins. With the two compared states relaxed and with the full k-points, the best other state lies 109 meV per Co higher. The list leaves out further states, from +162 up."]}}